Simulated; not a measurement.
{"formula": "Co2Ni3Pt3", "space_group": "Pmmm", "property": "electric field gradients and quadrupole couplings", "method": {"name": "r²SCAN", "program": "our DFT code", "known_error": "These runs use our DFT code's usual PAW data, as the ground state did."}, "notes": ["The gradients are for atoms at rest. Vzz is the tensor's principal value of largest size. A coupling is the size of eQVzz/h, for the isotope's tabulated quadrupole moment Q (Stone, IAEA, INDC(NDS)-0833, 2021). A site's number counts its element's sites in the structure's order.", "Spin–orbit coupling is left out, which can move the gradients at and beside Pt. In our tests it moved some heavy elements' by next to nothing, and Bi's in Bi₂Se₃ by over half.", "The gradients are those of the magnetic state, whose order, uneven filling of the orbitals or slight distortion can give a site a gradient or an asymmetry that the structure's symmetry forbids. Where it makes a site's atoms differ, the largest is given. An NQR line leaves out the hyperfine field of that order, which would split it.", "The remaining notes are on the crystal's structure and ground state.", "r²SCAN puts the magnetic metals Cr, Fe and Co too low in energy beside many of their compounds, so one that has been made can seem unstable, most of all where that element is among its competing phases.", "r²SCAN can give a metal moments that are too large, or that the real one lacks, and can choose the wrong order."], "caution": "Some of these results are doubtful; see the notes after them.", "values": {"sites": {"Co": {"Vzz_1e21_V_per_m2": -2.97, "asymmetry": 0.82, "isotope": "59Co", "quadrupole_coupling_size_MHz": 30.2, "highest_NQR_line_MHz": 6.01}, "Ni1": {"Vzz_1e21_V_per_m2": -2.74, "asymmetry": 0.56, "isotope": "61Ni", "quadrupole_coupling_size_MHz": 10.7, "highest_NQR_line_MHz": 5.64}, "Ni2": {"Vzz_1e21_V_per_m2": -2.68, "asymmetry": 0.04, "isotope": "61Ni", "quadrupole_coupling_size_MHz": 10.5, "highest_NQR_line_MHz": 5.25}, "Ni3": {"Vzz_1e21_V_per_m2": -1.62, "asymmetry": 1.0, "isotope": "61Ni", "quadrupole_coupling_size_MHz": 6.35, "highest_NQR_line_MHz": 3.66}, "Pt1": {"Vzz_1e21_V_per_m2": 8.84, "asymmetry": 0.04, "Vzz_axis": "along a"}, "Pt2": {"Vzz_1e21_V_per_m2": 6.31, "asymmetry": 0.04, "Vzz_axis": "along a"}}}, "structure": {"cell": {"a": 3.62, "b": 3.742, "c": 7.49}, "sites": [["Co", "2q", 0, 0, 0.2408], ["Ni", "1b", 0.5, 0, 0], ["Ni", "1e", 0, 0.5, 0], ["Ni", "1g", 0, 0.5, 0.5], ["Pt", "1d", 0.5, 0, 0.5], ["Pt", "2t", 0.5, 0.5, 0.2399]], "relaxed_in": "r²SCAN", "starting_structure": "a calculated one from the Alexandria database"}, "ground_state": {"method": "r²SCAN", "program": "our DFT code", "energy_above_hull_meV_per_atom": 16, "magnetic_order": "ferromagnetic"}, "notes_on_the_results": {"notes": ["The gradient at Pt1 and Pt2 is what is left of large parts that cancel.", "The gradient at Ni1, Ni2 and Ni3 is less sure than the known error says. In our repeats of gradients over 0.3 × 10²¹ V/m² that passed our other checks, our DFT code's and VASP's sizes differed by over a quarter at 17 of 48 sites of Ni, against 4% of the sites of most other elements.", "At Co, Ni1, Ni2 and Ni3, a coarser mesh of k-points may change the gradient by up to a quarter, or by 0.04 × 10²¹ V/m² where it is small.", "We haven't compared a gradient at Pt1 and Pt2 with measurement, so the known error doesn't cover it.", "Where the asymmetry is near 1, Vzz's sign and axis say little.", "The remaining notes are on the crystal's structure and ground state.", "Another structure of this formula, one from Alexandria in space group Immm, lies 5 meV per atom below the crystal."]}, "run_times": {"this_property": ["Our DFT code, r²SCAN single point with electric field gradients (8 atoms, 3,840 k-points, spin-polarised): 1.8 min on 16 vCPUs (Intel Xeon).", "Our DFT code, r²SCAN single point with electric field gradients on a coarser k-mesh as a check (8 atoms, 1,728 k-points, spin-polarised): 55 s on 16 vCPUs (Intel Xeon).", "Together these used 43 vCPU-minutes."]}}